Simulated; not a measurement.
{"formula": "MgTi2FeIr2Ga2", "space_group": "P-4m2", "property": "magnetic moments under pressure", "method": {"name": "r²SCAN, from cells of slightly less and more volume with the shape and atoms relaxed, at 0 K", "program": "dft", "known_error": "In our tests of r²SCAN on three strongly magnetic metals, the net moment's fall with pressure was within 12% of the measured one in two of them, but three times too small in YFe₂, and in 29 crystals whose d ln m/d ln V was 1 or more, another meta-GGA found no magnetic order in half, and typically differed by a factor of two in the rest."}, "notes": ["The values leave out spin–orbit coupling.", "The remaining notes are on the crystal's structure and ground state.", "r²SCAN puts the magnetic metals Cr, Fe and Co too low in energy beside many of their compounds, so one that has been made can seem unstable, most of all where that element is among its competing phases.", "r²SCAN can give a metal moments that are too large, or that the real one lacks, and can choose the wrong order."], "values": {"log_moment_slope_with_log_volume": 1.38, "hydrostatic_bulk_modulus_GPa": 171}, "structure": {"cell": {"a": 4.313, "c": 6.197}, "sites": [["Mg", "1a", 0, 0, 0], ["Ti", "2g", 0, 0.5, 0.2654], ["Fe", "1c", 0.5, 0.5, 0.5], ["Ir", "1b", 0.5, 0.5, 0], ["Ir", "1d", 0, 0, 0.5], ["Ga", "2g", 0, 0.5, 0.7402]], "relaxed_in": "r²SCAN", "starting_structure": "a calculated one from the Open Quantum Materials Database"}, "ground_state": {"method": "r²SCAN", "program": "dft", "energy_above_hull_meV_per_atom": 62, "magnetic_order": "antiferromagnetic"}, "notes_on_the_results": {"notes": ["With 2% less and more volume (steps of 0.02 in ln V), and the shape and atoms relaxed, in the same magnetic order, the pressure changes by +3.57 and −3.28 GPa, which is a bulk modulus of 171 GPa. Each 1% of volume changes a by 0.29% and c by 0.42%.", "The integral of the spin density's size, which is 0.42 μB per atom, changes by −2.93% when squeezed and by +2.58% when stretched, so d ln m/d ln V is 1.38."]}, "run_times": {"this_property": ["r²SCAN relaxation in a fixed cell, 7 runs (16 atoms, 392 k-points, spin-polarised): from 37 s to 2.1 min (both of those: 2 steps) on 16 vCPUs, summing to 10 min."]}}